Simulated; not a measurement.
{"formula": "Nb2B", "space_group": "I4/mcm", "property": "relaxed structure and formation energy", "method": {"name": "r²SCAN", "program": "dft", "known_error": "On alloys and other crystals with few anions or none in our tests, it missed measured formation enthalpies by 0.05 eV per atom and volumes by 1.5% on average. Its competing phases and elements may have used one too. Put on one zero, their energies agreed within 0.13 meV per atom in nine of ten, but about one magnetic run in fifty ended in another state."}, "notes": ["A learned potential took the relaxation's first steps, and DFT finished it. No distortion of lower symmetry was looked for, except any that an order of spins or orbitals brings, so the crystal may be unstable against one.", "The hull is built from a list of measured and predicted phases of these elements, in the same method. Most of those were relaxed by a learned potential and then loosely by DFT, which in a few left the potential's cell as it was.", "In our tests the cohesive energies of 22 transition metals missed by 0.4 eV per atom on average, and a compound carries its elements' errors in proportion.", "The states at the Fermi level are averaged over about 0.1 eV.", "The formation energy is relative to bcc Nb and α-rhombohedral B.", "Our list of phases has no other structure of this formula, so none was compared."], "values": {"formation_energy_eV_per_atom": -0.503, "energy_above_hull_meV_per_atom": 91, "cohesive_energy_eV_per_atom": 6.85, "band_gap_eV": 0.0, "states_at_fermi_level_per_eV_per_atom": 0.54, "unenhanced_sommerfeld_coefficient_mJ_per_K2_per_mol_of_atoms": 1.28, "density_g_per_cm3": 7.92, "volume_Å3_per_atom": 13.74, "magnetic_order": "none", "dimensions_of_bonding": 3, "is_polar": false, "nearest_neighbours_Å": {"B–B": 2.45, "Nb–B": 2.48}, "neighbours": {"Nb": "4 B at 2.48 Å and 11 Nb at 2.74 to 3.13 Å", "B": "2 B at 2.45 Å and 8 Nb at 2.48 Å"}, "lowest_mixture_of_other_formulas": [{"formula": "Nb3B2", "space_group": "P4/mbm", "share_of_atoms": 0.833, "formation_energy_eV_per_atom": -0.713, "structure_is_from": "the Materials Project"}, {"formula": "Nb", "share_of_atoms": 0.167}], "energy_above_that_mixture_meV_per_atom": 91}, "structure": {"cell": {"a": 5.797, "c": 4.906}, "sites": [["Nb", "8h", 0.1671, 0.6671, 0], ["B", "4a", 0, 0, 0.25]], "relaxed_in": "r²SCAN", "before_relaxation": {"source": "a calculated one from the Alexandria database", "space_group": "I4/mcm", "cell": {"a": 5.805, "c": 4.959}, "sites": [["Nb", "8h", 0.1678, 0.6678, 0], ["B", "4a", 0, 0, 0.25]]}}, "notes_on_the_results": {"notes": ["The relaxed crystal is itself among the listed phases, one built by analogy with a form of Ta₂B.", "No lower state came from starting with parallel spins."]}, "run_times": {"relaxation_and_ground_state": ["The learned potential PET-MAD, first guess at the structure, which DFT may not use (6 atoms): 16 s on 4 vCPUs (Intel Xeon).", "r²SCAN single point, 5 runs (6 atoms): from 3 s (5×5×5 k-mesh, spin-polarised) to 9 s (360 k-points, spin-polarised, light settings) on 4 vCPUs, summing to 30 s.", "r²SCAN relaxation (6 atoms, 8×8×8 k-mesh, 5 steps): 14 s on 4 vCPUs (Intel Xeon Platinum 8259CL).", "r²SCAN single point with band energies (6 atoms, 8×8×8 k-mesh, bands at 248 k-points): 6 s on 4 vCPUs (AMD EPYC 9R45).", "Together these used 4.4 vCPU-minutes."]}}